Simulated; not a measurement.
{"formula": "Cs2Mg(SO4)2·6H2O", "space_group": "P2_1/c", "property": "band gap under pressure", "method": {"name": "r²SCAN, from cells of slightly less and more volume with the shape and atoms relaxed, at 0 K", "program": "dft", "known_error": "In our tests of r²SCAN on nine mostly stiff crystals without moments, the gap's dE/d ln V was on average 1.0 eV from the measured one and its dE/dP 7 meV per GPa, though a soft crystal's error per GPa can be many times that."}, "notes": ["The remaining notes are on the crystal's structure and ground state.", "The gap in r²SCAN is typically 20 to 30% too narrow, by our tests."], "values": {"gap_slope_with_pressure_meV_per_GPa": 182, "gap_slope_with_log_volume_eV": -4.74, "least_direct_gap_slope_with_log_volume_eV": -4.71, "hydrostatic_bulk_modulus_GPa": 26.1}, "structure": {"cell": {"a": 6.36, "b": 12.817, "c": 9.302, "beta": 106.96}, "sites": [["Cs", "4e", 0.3529, 0.1445, 0.6299], ["Mg", "2a", 0, 0, 0], ["H", "4e", 0.019, 0.6827, 0.6515], ["H", "4e", 0.0754, 0.5963, 0.7748], ["H", "4e", 0.0866, 0.1291, 0.2357], ["H", "4e", 0.3181, 0.0988, 0.2123], ["H", "4e", 0.3117, 0.639, 0.5216], ["H", "4e", 0.3362, 0.561, 0.4009], ["S", "4e", 0.2598, 0.6461, 0.1033], ["O", "4e", 0.0033, 0.1084, 0.8315], ["O", "4e", 0.06, 0.6829, 0.141], ["O", "4e", 0.1605, 0.1083, 0.1616], ["O", "4e", 0.1973, 0.5803, 0.9671], ["O", "4e", 0.2909, 0.5652, 0.4927], ["O", "4e", 0.3899, 0.7371, 0.0806], ["O", "4e", 0.3981, 0.583, 0.2305]], "relaxed_in": "r²SCAN", "starting_structure": "a measured one from the Crystallography Open Database"}, "ground_state": {"method": "r²SCAN", "program": "dft", "energy_above_hull_meV_per_atom": 0, "band_gap_eV": 5.78, "magnetic_order": "none"}, "notes_on_the_results": {"notes": ["With 2% less and more volume (steps of 0.02 in ln V), and the shape and atoms relaxed, the pressure changes by +0.55 and −0.50 GPa, which is a bulk modulus of 26.1 GPa. Each 1% of volume changes a by 0.32%, b by 0.33% and c by 0.29%, and the angles too.", "The r²SCAN gap changes by +95 meV when squeezed and by −95 meV when stretched, so dE/d ln V is −4.74 eV and dE/dP is 181.7 meV per GPa.", "The least direct gap changes by +94 meV when squeezed and by −94 meV when stretched, so its dE/d ln V is −4.71 eV and its dE/dP is 180.6 meV per GPa."]}, "run_times": {"this_property": ["r²SCAN relaxation in a fixed cell, 9 runs (62 atoms, 63 k-points): from 26 s (2 steps) to 66 s (5 steps) on 16 vCPUs (AMD EPYC), summing to 7.3 min.", "r²SCAN single point with band energies, 3 runs (62 atoms, 12 k-points, bands at 35 k-points): 20 to 22 s each on 16 vCPUs (AMD EPYC), summing to 64 s.", "Together these used 2.2 vCPU-hours."]}}